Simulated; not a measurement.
{"formula": "Sr3PtGa3Ge2", "space_group": "P-62m", "property": "optical response and colour of a metal", "method": {"name": "r²SCAN", "program": "dft", "known_error": "In our tests on 21 metals, its reflectance near 633 nm missed the measured one by 4 percentage points in the median, but by 19 to 28 in copper, TiN and AuAl₂, and in an earlier test by 38 in VN."}, "notes": ["The spectrum is that of independent particles, without local fields or spin–orbit coupling. The free electrons' damping isn't calculated, but taken as 0.1 eV. The transitions between bands are smeared by 0.1 eV, and their lifetimes, which would smooth peaks and dips, are left out.", "A reflectance is a flat surface's at normal incidence, and the colour is that of its mirror reflection in daylight. They and ε are means over polarisations. The film is free-standing and has that mean ε, and the sunlight is AM1.5G. The sphere is far smaller than the wavelength, and a value for a range is a mean over photon energy. The dip is the lowest clear local minimum from 390 to 750 nm, and its place is only rough.", "The lowest plasmon is taken as the first energy at which ε₁ rises through zero with an ε₂ under 2, or under 5 if that zero is sharp. The strongest peak of energy loss can lie far higher. Over 8 eV ε₁ often grazes zero, so the plasmon can be many eV wide, and another zero could have counted. Its energy hasn't been tested against measurement."], "values": {"unscreened_plasma_energy_of_free_electrons_eV": 2.96, "least_unscreened_plasma_energy_over_polarisations_eV": 2.31, "polarisation_of_plasmon_and_onset": "across c", "lowest_plasmon_eV": 13.1, "interband_onset_eV": null, "reflectance_percent": {"450 nm": 48, "550 nm": 56, "633 nm": 59, "650 nm": 58}, "permittivity_at_633_nm": {"ε1": -2.0, "ε2": 26}, "dip_in_reflectance": {"wavelength_nm": 420, "reflectance_percent": 44}, "interband_ε2": {"0.5 eV": 30, "0.75 eV": 19, "1 eV": 16, "1.25 eV": 23, "1.5 eV": 36, "2 eV": 25, "3 eV": 12, "5 eV": 6.5}, "plasmonic_quality_−ε1/ε2_at_633_nm": 0.08, "colour_CIELAB": {"L*": 80, "a*": -1, "b*": 7, "C*": 7}, "sunlight_absorbed_by_an_opaque_piece_percent": 45, "daylight_through_a_10_nm_film_percent": 22, "width_of_hyperbolic_range_eV": 0.0, "absorption_of_a_small_sphere_in_water_um2_per_um3": {"400 to 700 nm": 17, "700 to 1350 nm": 3.7}, "mean_interband_ε2_from_800_to_2500_nm": 23}, "structure": {"cell": {"a": 7.254, "c": 4.503}, "sites": [["Sr", "3f", 0.4219, 0, 0], ["Pt", "1a", 0, 0, 0], ["Ga", "3g", 0.7754, 0, 0.5], ["Ge", "2d", "1/3", "2/3", 0.5]], "relaxed_in": "r²SCAN", "starting_structure": "a calculated one from the Alexandria database"}, "ground_state": {"method": "r²SCAN", "program": "dft", "energy_above_hull_meV_per_atom": 127, "magnetic_order": "none"}, "notes_on_the_results": {"notes": ["The free electrons' plasma energy is 2.96 eV (3.2 across c and 2.3 along c). The plasmon is given for light polarised across c, where the crystal conducts best. That polarisation's ε₁ first rises through zero at 0.58 eV, but with an ε₂ of 21 that is too damped to count as a plasmon. The lowest zero that is sharp, or has little loss, is the plasmon at 13.10 eV.", "Up to 8 eV, the mean ε₂ of the transitions between bands has local peaks of 33 at 0.4 eV and 37 at 1.6 eV. For light polarised across c, the ε₂ of the transitions between bands is already over 1 at 0.3 eV, the lowest energy that is looked at, so no onset is given. A clear window, in which it stays under 1 just above the plasmon, is looked for only where the plasmon lies under 5 eV.", "At 633 nm, depending on the polarisation, it reflects 61% across c and 55% along c, a contrast of 5 points by the unrounded values.", "The absorption of a small sphere of it in water has no strong, clear peak between 0.5 and 5 eV, but rises to 84 μm² per μm³ by 5 eV. The sphere's plasmon needs ε₁ near −3.5 and a small ε₂.", "From 2.61 eV to 3.75 eV, ε₁ is negative for one polarisation and positive for another, and that is the widest of several such stretches. But to count as hyperbolic it has to be larger in size than ε₂ in both, and no such range is 0.05 eV wide. Within that stretch it comes nearest at 3.51 eV, where ε is −7.1 + 12i across c and 6.0 + 10i along c."]}, "run_times": {"this_property": ["r²SCAN single point with independent-particle optics (9 atoms, 360 k-points, 136 bands, k·p interpolation between the k-points): 2.3 min on 4 vCPUs (Intel Xeon)."]}}